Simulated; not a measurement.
{"subject": "A step of wet etching: the Si–Si bond of SiHF₂–SiH₃, attacked in water by OH⁻ with N(CH₃)₄⁺, with 3 further water molecules", "context": "The cluster is a free molecule that stands for one site of silicon, with no lattice to hold it. The etchant is met in concentrated TMAH. Clusters and etchants are crossed systematically, so this needn't be a workable etch, and one step's rate isn't a film's etch rate.", "cluster_smiles": "F[SiH:1](F)[SiH3:2]", "etchant_smiles": "[OH-:3].C[N+](C)(C)C", "numbered_atoms": "1 is the centre, 2 leaves it, and 3 or an atom like it attacks. Protons on N, O, S and halogens are free to move, so the names are of the starting forms.", "total_charge": 0, "method": {"search": "A learned potential (OrbMol-v2), with a correction for the solvent that we fitted to DFT, searched at random for the complexes, intermediates and saddles, with protons passing directly or by way of the other molecules. It kept only paths on which the named etchant breaks the named bond, though a water may bind the centre too, and which leave the cluster's other bonds whole. So an attack by another of the molecules, on another bond or on a capping group may be faster. Most of that search ran on a quicker network that we taught to copy the potential, which then refined the lowest. All structures are closed shells, so no path by way of radicals, or of the solid's own electrons and holes, was searched.", "structures_and_vibrations": "B3LYP-D4 in PySCF, in a C-PCM continuum of water with SMD's radii (but at least 2 Å for metals), then converged the lowest candidates, followed each saddle downhill to both its ends by relaxations in short steps, and gave the vibrations, by differences of its forces. Its basis is def2-SVP on H to F, and def2-TZVP on heavier atoms without the main groups' f functions, with diffuse functions on N, chalcogens and halogens. Every structure, vibration and energy here is from DFT or beyond. ", "energies": "Final energies are single points by PySCF, in the def2-TZVPD basis with density fitting, in SMD's continuum of water at 25 °C, with SMD18's radii for Br and I and at least 2 Å for each metal. Elements past Kr have def2's scalar-relativistic core potentials, and there is no other relativity, no spin–orbit coupling and no counterpoise correction. The second continuum is C-PCM, with 1.2 times the van der Waals radii (1.32 Å for H, and at least 2.4 Å for metals) and no surface tensions. The values in a vacuum are on the same structures. There most ions with two or more negative charges don't bind their last electrons, which only the basis holds in. CCSD(T) is a composite estimate of its basis limit in a vacuum, with ωB97M-V's solvation energy added: Hartree–Fock in quadruple zeta, MP2's correlation extrapolated from triple and quadruple zeta (both by PySCF), and Psi4's DLPNO-CCSD(T) less its local MP2 in triple zeta, with its normal cut-offs, but for a tight one on pairs and looser ones on triples. The bases are jun-cc-pV(n+d)Z for H, B to F and Al to Cl, cc-pwCVnZ for the d block, and aug-cc-pwCVnZ less its highest diffuse shell for the heavier p block, with core potentials from Cu on. The d block's outer cores and the heavier p block's d shells are correlated, and other cores are frozen. On 14 small reactions of ours, the local approximation was 0.014 eV (0.6% of their mean size) from canonical CCSD(T) on average, and at most 0.04 eV (3%), and bound every complex a little too weakly.", "charges_and_bond_orders": "Charges, Wiberg's bond orders (both in intrinsic atomic orbitals) and frontier levels are ωB97M-V's in SMD. Atoms are numbered by their lines in that point's own structure, and angles are in degrees.", "free_energies": "A free energy adds to each method's energy the zero-point and thermal terms of a rigid rotor and harmonic oscillator, with Grimme's free-rotor entropy for soft modes, at 1 mol/L. Each state is the lowest arrangement that was found for it, with no symmetry number or entropy of conformers, so values are for one bond. Changes of conformer and of hydrogen bonds, the moves of protons away from an intermediate's centre or within the reactants' and products' complexes, and a metal's uptake of water are all taken to be fast.", "barriers_and_rates": "The barrier is the largest rise in free energy along the path, from the separate reactants, their complex, or any intermediate that is reached before that rise's top. B3LYP-D4, with estimated thermal terms, judges which minima off the path are so reached. But where such a minimum seemed deep enough to raise the barrier, and its way in lay within about 30 kJ/mol of that top, ωB97M-V at 25 °C settles it for all methods. Every method's barrier is along the path that is lowest by ωB97M-V, which needn't be its own lowest. Rates are Eyring's, with no tunnelling or recrossing. The continuum is that of pure water at 25 °C at every temperature, which is a rough stand-in for a hot or concentrated bath, and its own entropy is counted in the energy. Bringing molecules together costs a gas's entropy here, so a barrier from the separate reactants probably grows too fast with temperature, by roughly 15 kJ/mol in 100 K, and these rates give no reliable activation energy."}, "known_errors": "These calculations missed their check against measurements, in every method. On 31 measured rates of molecules in water, ωB97M-V's barriers are 13 kJ/mol (17%) off on average, which is over a hundredfold in rate. It orders 49 of 53 clearly different pairs of molecules' rates rightly, but its differences are about as far off as the measured ones are large. Against 19 etch rates of Si, Ge and their compounds, each taken as one site's barrier, it's 27 kJ/mol (30%) off, and orders only 16 of 21 clear pairs rightly, so it doesn't predict selectivities. Its 22 activation energies are 30 kJ/mol (51%) too low on average. No molecule tested an oxidation, fluoride's attack on Si, or any bond of Si or Ge but Si–O, and nothing tested HfO₂, ZrO₂, a low-k film or any III–V compound but AlN. For Si–Si and Si–H bonds, ωB97M-V's barriers are 4 kJ/mol (5%) off on average against five etch rates of silicon, in baths with no oxidant. Water's own path also runs in such a bath, so a barrier above water's doesn't mean that this etchant slows the step. In our own tests, three new searches in place of the one, with an earlier and less thorough way of following them up, moved 102 barriers by 4 kJ/mol (6%) on average, 13 of them by over 10, and by at most 26. Converging and vibrating the structures again in a triple-zeta basis on every atom moved 21 smaller cases' barriers by 1.2 kJ/mol (1.4%) on average, and by at most 4. The forces leave out the grid's response. Adding it, on a finer grid, moved 34 structures' free energies by 0.3 kJ/mol on average (0.4% of a typical barrier), and by at most 3.", "separate_reactants": {"about": "The zero of every level is the cluster alone at 1 mol/L, and the etchant together with its waters at 1 mol/L, each in the continuum. That leaves out the coming together of C₄H₁₂N⁺ and OH⁻ from a dilute bath, whose free energy is +6 kJ/mol by ωB97M-V at 1 mol/L, from three waters round each.", "cluster": {"centre": "Si2", "centre's_charge": 1.35, "centre's_neighbours": [{"atoms": "Si2–Si4", "group": "SiH₃, which leaves", "length_ang": 2.346, "bond_order": 0.95, "charge": 0.35}, {"atoms": "Si2–F1", "group": "F", "length_ang": 1.621, "bond_order": 0.63, "charge": -0.59, "hydrogen_bonds_accepted": 0, "angle_from_the_leaving_atom": 110}, {"atoms": "Si2–F3", "group": "F", "length_ang": 1.621, "bond_order": 0.63, "charge": -0.59, "hydrogen_bonds_accepted": 0, "angle_from_the_leaving_atom": 109}, {"atoms": "Si2–H5", "group": "H", "length_ang": 1.476, "bond_order": 0.89, "charge": -0.18, "angle_from_the_leaving_atom": 119}], "highest_filled_eV": -10.514, "lowest_empty_eV": 1.002}, "etchant_with_its_waters": {"molecules": "C₄H₁₂N⁺ + OH⁻ + 3 H₂O", "highest_filled_eV": -9.823}}, "mechanism": "associative: the centre takes a new group, and the bond breaks afterwards", "lowest_path_found": [{"point": "held point 1", "what": "No lower saddle was found for this part, in which Si2–O11 forms. In its place this is the structure relaxed with Si2–O11 held apart, from which DFT falls to the bonded side when it's let go.", "force_left_on_that_bond_eV_per_ang": 0.07, "free_energy_at_25_C_kJ_per_mol": {"ωB97M-V": 26.3, "PBE0-D3(BJ)": 28.7, "r²SCAN-D4": 25.6, "LC-ωPBE-D3(BJ)": 27.8, "ωB97M-V in C-PCM": 27.2}, "energy_without_thermal_terms_by_ωB97M-V_kJ_per_mol": -24.8, "centre": "Si2", "centre's_charge": 1.32, "centre's_neighbours": [{"atoms": "Si2–Si4", "group": "SiH₃, which leaves", "length_ang": 2.346, "bond_order": 0.95, "charge": 0.34}, {"atoms": "Si2–F1", "group": "F", "length_ang": 1.625, "bond_order": 0.62, "charge": -0.58, "hydrogen_bonds_accepted": 0, "angle_from_the_leaving_atom": 110}, {"atoms": "Si2–F3", "group": "F", "length_ang": 1.628, "bond_order": 0.62, "charge": -0.59, "hydrogen_bonds_accepted": 0, "angle_from_the_leaving_atom": 106}, {"atoms": "Si2–O11", "group": "OH", "length_ang": 3.368, "bond_order": 0.04, "charge": -0.91, "hydrogen_bonds_accepted": 3, "angle_from_the_leaving_atom": 78}, {"atoms": "Si2–H14", "group": "H", "length_ang": 1.47, "bond_order": 0.89, "charge": -0.17, "angle_from_the_leaving_atom": 123}]}, {"point": "intermediate 1", "what": "an adduct", "molecules": "Si₂H₅OF₂⁻ + C₄H₁₂N⁺ + 3 H₂O", "free_energy_at_25_C_kJ_per_mol": {"ωB97M-V": -65.3, "PBE0-D3(BJ)": -57.5, "r²SCAN-D4": -58.0, "LC-ωPBE-D3(BJ)": -62.3, "ωB97M-V in C-PCM": -72.3}, "energy_without_thermal_terms_by_ωB97M-V_kJ_per_mol": -134.1, "centre": "Si2", "centre's_charge": 1.32, "centre's_neighbours": [{"atoms": "Si2–Si4", "group": "SiH₃, which leaves", "length_ang": 2.359, "bond_order": 0.9, "charge": 0.26}, {"atoms": "Si2–F1", "group": "F", "length_ang": 1.763, "bond_order": 0.44, "charge": -0.68, "hydrogen_bonds_accepted": 0, "angle_from_the_leaving_atom": 89}, {"atoms": "Si2–F3", "group": "F", "length_ang": 1.765, "bond_order": 0.43, "charge": -0.65, "hydrogen_bonds_accepted": 1, "angle_from_the_leaving_atom": 92}, {"atoms": "Si2–O5", "group": "OH", "length_ang": 1.697, "bond_order": 0.67, "charge": -0.87, "hydrogen_bonds_accepted": 1, "angle_from_the_leaving_atom": 121}, {"atoms": "Si2–H14", "group": "H", "length_ang": 1.487, "bond_order": 0.85, "charge": -0.23, "angle_from_the_leaving_atom": 122}]}, {"point": "saddle 1", "what": "Between the two ends of its descents, Si2–Si4 breaks and H35 moves from O13 to Si4.", "unstable_mode_per_cm": "126i", "that_mode_mostly_changes": ["Si4–H35", "Si2–Si4"], "free_energy_at_25_C_kJ_per_mol": {"ωB97M-V": -14.0, "PBE0-D3(BJ)": -5.0, "r²SCAN-D4": -3.8, "LC-ωPBE-D3(BJ)": 7.3, "ωB97M-V in C-PCM": -24.4}, "energy_without_thermal_terms_by_ωB97M-V_kJ_per_mol": -69.2, "centre": "Si2", "centre's_charge": 1.73, "centre's_neighbours": [{"atoms": "Si2–Si4", "group": "SiH₃, which leaves", "length_ang": 3.292, "bond_order": 0.19, "charge": -0.28}, {"atoms": "Si2–F1", "group": "F", "length_ang": 1.629, "bond_order": 0.59, "charge": -0.58, "hydrogen_bonds_accepted": 1, "angle_from_the_leaving_atom": 174}, {"atoms": "Si2–F3", "group": "F", "length_ang": 1.609, "bond_order": 0.63, "charge": -0.58, "hydrogen_bonds_accepted": 0, "angle_from_the_leaving_atom": 85}, {"atoms": "Si2–O13", "group": "OH", "length_ang": 1.633, "bond_order": 0.76, "charge": -0.89, "hydrogen_bonds_accepted": 1, "angle_from_the_leaving_atom": 77}, {"atoms": "Si2–H14", "group": "H", "length_ang": 1.458, "bond_order": 0.85, "charge": -0.2, "angle_from_the_leaving_atom": 73}], "other_changing_bonds": [{"atoms": "Si4–H35", "length_ang": 2.542, "bond_order": 0.08}], "other_imaginary_modes_counted_as_real_per_cm": ["8i"]}, {"point": "the products' complex", "molecules": "SiH₃O₂F₂⁻ + C₄H₁₂N⁺ + SiH₄ + 2 H₂O", "free_energy_at_25_C_kJ_per_mol": {"ωB97M-V": -181.3, "PBE0-D3(BJ)": -151.6, "r²SCAN-D4": -167.2, "LC-ωPBE-D3(BJ)": -165.5, "ωB97M-V in C-PCM": -186.1}, "energy_without_thermal_terms_by_ωB97M-V_kJ_per_mol": -245.8, "centre": "Si2", "centre's_charge": 1.71, "centre's_neighbours": [{"atoms": "Si2–Si4", "group": "SiH₄, which leaves", "length_ang": 4.369, "bond_order": 0, "charge": 0.57}, {"atoms": "Si2–F1", "group": "F", "length_ang": 1.724, "bond_order": 0.47, "charge": -0.66, "hydrogen_bonds_accepted": 0}, {"atoms": "Si2–F3", "group": "F", "length_ang": 1.764, "bond_order": 0.44, "charge": -0.64, "hydrogen_bonds_accepted": 1}, {"atoms": "Si2–O12", "group": "OH", "length_ang": 1.678, "bond_order": 0.7, "charge": -0.92, "hydrogen_bonds_accepted": 0}, {"atoms": "Si2–O13", "group": "OH", "length_ang": 1.686, "bond_order": 0.68, "charge": -0.88, "hydrogen_bonds_accepted": 1}, {"atoms": "Si2–H14", "group": "H", "length_ang": 1.48, "bond_order": 0.81, "charge": -0.26}]}], "barrier": {"at_25_C_kJ_per_mol": {"ωB97M-V": 51.3, "PBE0-D3(BJ)": 52.4, "r²SCAN-D4": 54.2, "LC-ωPBE-D3(BJ)": 69.6, "ωB97M-V in C-PCM": 47.9}, "range_over_the_methods_kJ_per_mol": 21.7, "that_range_as_percent_of_ωB97M-V's_barrier": 42, "by_ωB97M-V_it_runs": "from intermediate 1 to saddle 1", "its_parts_by_ωB97M-V_kJ_per_mol": {"energy_in_a_vacuum": 39.8, "the_continuum": 25.2, "zero_point_energy": -9.1, "thermal_enthalpy": 2.0, "minus_T_times_entropy": -6.5}, "the_same_rise_by_the_structures'_B3LYP-D4_kJ_per_mol": 62.7}, "rates": [{"celsius": 25, "barrier_by_ωB97M-V_kJ_per_mol": 51.3, "log10_of_the_rate_per_second_with_1_mol_per_L_of_etchant_with_its_parts_together": {"ωB97M-V": 3.8, "PBE0-D3(BJ)": 3.6, "r²SCAN-D4": 3.3, "LC-ωPBE-D3(BJ)": 0.6, "ωB97M-V in C-PCM": 4.4}}, {"celsius": 80, "barrier_by_ωB97M-V_kJ_per_mol": 50.5, "log10_of_the_rate_per_second_with_1_mol_per_L_of_etchant_with_its_parts_together": {"ωB97M-V": 5.4, "PBE0-D3(BJ)": 5.2, "r²SCAN-D4": 5.0, "LC-ωPBE-D3(BJ)": 2.7, "ωB97M-V in C-PCM": 5.9}}], "no_reactants'_complex": "By ωB97M-V at 25 °C, the lowest that was found lies above both the separate reactants and a saddle or held point that leads on from it, so it's left out, and the path starts from the separate reactants.", "another_path": {"mechanism": "associative: the centre takes a new group, and the bond breaks afterwards", "points": ["held point 1", "intermediate 1", {"point": "saddle 2", "what": "Between the two ends of its descents, Si2–Si4 breaks.", "unstable_mode_per_cm": "196i", "that_mode_mostly_changes": ["Si2–Si4"], "free_energy_at_25_C_kJ_per_mol": {"ωB97M-V": -12.5, "PBE0-D3(BJ)": -5.8, "r²SCAN-D4": -7.0, "LC-ωPBE-D3(BJ)": 6.8, "ωB97M-V in C-PCM": -19.6}, "energy_without_thermal_terms_by_ωB97M-V_kJ_per_mol": -71.6, "centre": "Si2", "centre's_charge": 1.67, "centre's_neighbours": [{"atoms": "Si2–Si4", "group": "SiH₃, which leaves", "length_ang": 3.073, "bond_order": 0.32, "charge": -0.23}, {"atoms": "Si2–F1", "group": "F", "length_ang": 1.647, "bond_order": 0.56, "charge": -0.62, "hydrogen_bonds_accepted": 0, "angle_from_the_leaving_atom": 167}, {"atoms": "Si2–F3", "group": "F", "length_ang": 1.62, "bond_order": 0.61, "charge": -0.58, "hydrogen_bonds_accepted": 0, "angle_from_the_leaving_atom": 82}, {"atoms": "Si2–O5", "group": "OH", "length_ang": 1.629, "bond_order": 0.77, "charge": -0.89, "hydrogen_bonds_accepted": 1, "angle_from_the_leaving_atom": 95}, {"atoms": "Si2–H14", "group": "H", "length_ang": 1.464, "bond_order": 0.83, "charge": -0.2, "angle_from_the_leaving_atom": 70}]}, {"point": "intermediate 2", "what": "an intermediate with the bond broken and a new group on the centre", "molecules": "C₄H₁₂N⁺ + SiH₂OF₂ + SiH₃⁻ + 3 H₂O", "free_energy_at_25_C_kJ_per_mol": {"ωB97M-V": -30.6, "PBE0-D3(BJ)": -23.4, "r²SCAN-D4": -28.5, "LC-ωPBE-D3(BJ)": -7.5, "ωB97M-V in C-PCM": -43.1}, "energy_without_thermal_terms_by_ωB97M-V_kJ_per_mol": -85.3, "centre": "Si2", "centre's_charge": 1.8, "centre's_neighbours": [{"atoms": "Si2–Si4", "group": "SiH₃, which leaves", "length_ang": 5.202, "bond_order": 0, "charge": -0.31}, {"atoms": "Si2–F1", "group": "F", "length_ang": 1.609, "bond_order": 0.63, "charge": -0.58, "hydrogen_bonds_accepted": 0, "angle_from_the_leaving_atom": 124}, {"atoms": "Si2–F3", "group": "F", "length_ang": 1.609, "bond_order": 0.63, "charge": -0.58, "hydrogen_bonds_accepted": 0, "angle_from_the_leaving_atom": 45}, {"atoms": "Si2–O5", "group": "OH", "length_ang": 1.594, "bond_order": 0.85, "charge": -0.93, "hydrogen_bonds_accepted": 1, "angle_from_the_leaving_atom": 67}, {"atoms": "Si2–H14", "group": "H", "length_ang": 1.462, "bond_order": 0.85, "charge": -0.2, "angle_from_the_leaving_atom": 125}], "imaginary_modes_counted_as_real_per_cm": ["12i"]}, {"point": "saddle 3", "what": "Between the two ends of its descents, H33 moves from O12 to O5 and H34 moves from O5 to Si4.", "unstable_mode_per_cm": "529i", "that_mode_mostly_changes": ["O12–H33", "O5–H33"], "free_energy_at_25_C_kJ_per_mol": {"ωB97M-V": -25.0, "PBE0-D3(BJ)": -22.5, "r²SCAN-D4": -30.8, "LC-ωPBE-D3(BJ)": -6.0, "ωB97M-V in C-PCM": -35.0}, "energy_without_thermal_terms_by_ωB97M-V_kJ_per_mol": -77.5, "centre": "Si2", "centre's_charge": 1.77, "centre's_neighbours": [{"atoms": "Si2–Si4", "group": "SiH₃, which leaves", "length_ang": 5.152, "bond_order": 0, "charge": -0.27}, {"atoms": "Si2–F1", "group": "F", "length_ang": 1.618, "bond_order": 0.61, "charge": -0.59, "hydrogen_bonds_accepted": 0, "angle_from_the_leaving_atom": 47}, {"atoms": "Si2–F3", "group": "F", "length_ang": 1.619, "bond_order": 0.61, "charge": -0.6, "hydrogen_bonds_accepted": 0, "angle_from_the_leaving_atom": 130}, {"atoms": "Si2–O12", "group": "O", "length_ang": 1.578, "bond_order": 0.94, "charge": -1.0, "hydrogen_bonds_accepted": 2, "angle_from_the_leaving_atom": 67}, {"atoms": "Si2–H14", "group": "H", "length_ang": 1.466, "bond_order": 0.84, "charge": -0.22, "angle_from_the_leaving_atom": 119}], "other_changing_bonds": [{"atoms": "Si4–H34", "length_ang": 2.207, "bond_order": 0.24}, {"atoms": "O5–H33", "length_ang": 1.185, "bond_order": 0.44}, {"atoms": "O5–H34", "length_ang": 1.039, "bond_order": 0.64}, {"atoms": "O12–H33", "length_ang": 1.227, "bond_order": 0.4}]}, "the products' complex"], "barrier_at_25_C_kJ_per_mol": {"ωB97M-V": 52.8, "PBE0-D3(BJ)": 51.7, "r²SCAN-D4": 51.0, "LC-ωPBE-D3(BJ)": 69.1, "ωB97M-V in C-PCM": 52.8}}, "net_reaction": {"about": "That bond's reaction with the neutral reagent, between separate molecules in the continuum with no explicit water, each at 1 mol/L but for water, which is pure. Against eight measured equilibria, ωB97M-V's net reactions are 28 kJ/mol (109%) too favourable for the four in which HF replaces a borate's OH, and 6 (47%) off on average for the rest.", "smiles": "F[SiH](F)[SiH3] + O >> O[SiH](F)F + [SiH4]", "free_energy_at_25_C_kJ_per_mol": {"ωB97M-V": -135.7, "PBE0-D3(BJ)": -116.3, "r²SCAN-D4": -131.2, "LC-ωPBE-D3(BJ)": -121.9, "CCSD(T)": -132.5, "ωB97M-V in C-PCM": -140.3}, "energy_without_thermal_terms_by_ωB97M-V_kJ_per_mol": -121.0}, "other_saddles_or_held_points": {"about": "These are the structures' own B3LYP-D4 energies, with no thermal terms, above the separate reactants. None is on the paths above.", "list": [{"between": ["intermediate 1", "an adduct"], "is_a_saddle": true, "energy_kJ_per_mol": -43.8, "changing_bonds_ang": ["O–H 1.30", "O–H 1.05", "O–H 1.15", "O–H 1.47"]}, {"between": ["the reactants' complex", "an adduct"], "is_a_saddle": false, "energy_kJ_per_mol": -21.0, "changing_bonds_ang": ["Si–O 3.37"]}]}, "starts_in_the_search": 7032, "series": ["Si–SiH₃, with H or F on the centre, in which what changes is the number of F groups on the centre", "SiHF₂–SiH₃ with each etchant"], "structures_ang": {"the separate cluster": ["F 0.744 1.172 1.769", "Si -0.167 1.025 0.436", "F 0.447 2.118 -0.592", "Si 0.087 -1.126 -0.465", "H -1.520 1.492 0.795", "H -0.664 -1.192 -1.743", "H 1.530 -1.375 -0.700", "H -0.457 -2.113 0.500"], "held point 1": ["F -0.963 2.587 -1.109", "Si 0.348 3.408 -0.610", "F -0.197 4.938 -0.504", "Si 0.928 2.769 1.572", "O 3.555 2.085 -0.461", "C -0.831 -2.397 -0.332", "N -1.499 -1.626 0.767", "C -1.909 -0.278 0.256", "C -2.711 -2.372 1.237", "C -0.542 -1.456 1.909", "O 1.713 0.374 -1.131", "O 2.920 -1.785 -1.970", "O -0.022 0.375 -3.081", "H 1.309 3.409 -1.722", "H 2.044 3.629 2.037", "H 1.291 1.340 1.666", "H -0.267 3.028 2.419", "H 2.839 1.405 -0.710", "H 0.054 -1.842 -0.660", "H -0.544 -3.381 0.059", "H -1.541 -2.507 -1.160", "H -1.015 0.247 -0.093", "H -2.384 0.276 1.073", "H -2.612 -0.419 -0.573", "H -2.395 -3.354 1.609", "H -3.186 -1.794 2.039", "H -3.398 -2.487 0.390", "H 0.336 -0.908 1.549", "H -0.253 -2.449 2.273", "H -1.045 -0.888 2.702", "H 4.035 1.681 0.276", "H 1.258 0.121 -0.316", "H 2.326 -2.168 -2.632", "H 2.438 -0.951 -1.642", "H 0.634 0.390 -2.303", "H -0.714 1.000 -2.821"], "intermediate 1": ["F 3.084 1.014 2.128", "Si 2.881 -0.369 1.053", "F 2.667 -1.766 -0.004", "Si 3.171 1.089 -0.779", "O 1.333 -0.663 1.683", "C -2.268 0.349 0.792", "N -1.584 1.318 -0.126", "C -0.766 2.280 0.682", "C -0.691 0.564 -1.065", "C -2.612 2.075 -0.911", "O -0.387 -2.743 1.592", "O 1.071 -2.300 -2.191", "O -1.362 -2.964 -0.952", "H 4.029 -1.054 1.705", "H 2.810 0.521 -2.109", "H 4.603 1.507 -0.874", "H 2.386 2.346 -0.618", "H 1.066 -0.022 2.358", "H -2.854 -0.350 0.184", "H -2.923 0.913 1.467", "H -1.503 -0.191 1.360", "H -0.013 1.713 1.240", "H -1.434 2.813 1.369", "H -0.279 2.984 -0.004", "H -1.308 -0.122 -1.656", "H -0.185 1.285 -1.718", "H 0.036 0.002 -0.471", "H -3.253 2.623 -0.209", "H -2.093 2.773 -1.580", "H -3.204 1.358 -1.491", "H -1.038 -2.917 -0.016", "H 0.105 -3.536 1.854", "H 0.279 -2.008 1.613", "H 1.631 -2.080 -1.419", "H 0.205 -2.549 -1.799", "H -1.599 -3.893 -1.087"], "saddle 1": ["F 3.252 -1.720 0.738", "Si 2.791 -0.240 1.237", "F 4.154 0.309 1.893", "Si 1.536 2.669 2.131", "O 1.713 -0.647 -2.641", "C -1.141 -0.481 0.759", "N -1.902 0.491 -0.094", "C -2.862 -0.256 -0.969", "C -0.944 1.264 -0.949", "C -2.659 1.438 0.788", "O 1.056 -3.705 0.306", "O 0.005 -2.712 -2.067", "O 2.429 0.464 -0.192", "H 1.780 -0.511 2.251", "H 2.341 2.988 3.386", "H 0.210 2.354 2.814", "H 1.219 4.107 1.731", "H 2.531 -0.955 -3.059", "H -0.572 -1.150 0.105", "H -0.467 0.087 1.409", "H -1.859 -1.052 1.359", "H -2.291 -0.945 -1.602", "H -3.557 -0.811 -0.329", "H -3.406 0.469 -1.586", "H -0.402 0.559 -1.589", "H -0.243 1.794 -0.294", "H -1.516 1.975 -1.556", "H -3.207 2.142 0.151", "H -3.355 0.858 1.405", "H -1.940 1.972 1.420", "H 1.848 -3.165 0.455", "H 0.078 -3.358 -2.785", "H 1.997 -0.256 -1.785", "H 0.622 -1.979 -2.318", "H 2.077 1.366 0.017", "H 0.684 -3.364 -0.542"], "the products' complex": ["F 0.367 1.035 -3.568", "Si -0.061 1.951 -2.172", "F -0.492 2.894 -0.744", "Si 0.943 -2.181 -3.173", "O 0.101 3.521 1.822", "C -1.704 -1.648 0.484", "N -0.630 -1.209 1.432", "C 0.703 -1.304 0.754", "C -0.878 0.211 1.845", "C -0.640 -2.092 2.643", "O 2.416 2.019 1.130", "O -1.432 1.004 -1.981", "O 1.371 1.519 -1.394", "H -0.114 3.194 -2.974", "H 1.280 -3.616 -2.980", "H 1.977 -1.356 -2.503", "H 0.922 -1.888 -4.627", "H -0.166 3.345 0.893", "H -1.677 -0.995 -0.395", "H -2.672 -1.568 0.994", "H -1.509 -2.687 0.194", "H 0.858 -2.343 0.437", "H 1.479 -1.001 1.466", "H 0.702 -0.633 -0.111", "H -1.854 0.262 2.343", "H -0.082 0.519 2.532", "H -0.871 0.842 0.950", "H -0.453 -3.123 2.322", "H 0.148 -1.755 3.326", "H -1.622 -2.013 3.124", "H -1.950 1.236 -1.197", "H 2.068 1.819 0.232", "H -0.386 -1.918 -2.579", "H 1.918 0.910 -1.912", "H 1.707 2.569 1.522", "H 0.235 4.480 1.866"], "saddle 2": ["F -1.133 3.373 1.763", "Si -0.447 1.938 2.192", "F -0.008 2.357 3.694", "Si 0.189 -0.873 3.256", "O 0.762 1.943 1.100", "C 0.141 -1.549 -0.633", "N -1.089 -1.099 -1.363", "C -1.323 -1.988 -2.546", "C -0.902 0.314 -1.827", "C -2.270 -1.170 -0.444", "O 2.936 0.804 -1.622", "O 2.750 0.120 1.191", "O 1.269 3.086 -1.361", "H -1.632 1.085 2.093", "H -0.272 -0.712 4.694", "H -0.975 -1.692 2.726", "H 1.177 -2.017 3.477", "H 1.499 1.282 1.137", "H -0.010 -2.584 -0.303", "H 0.995 -1.482 -1.316", "H 0.292 -0.894 0.232", "H -0.449 -1.927 -3.205", "H -2.222 -1.641 -3.069", "H -1.461 -3.015 -2.188", "H -0.718 0.946 -0.952", "H -1.812 0.633 -2.348", "H -0.039 0.347 -2.503", "H -2.388 -2.206 -0.107", "H -2.087 -0.511 0.412", "H -3.160 -0.842 -0.995", "H 2.369 1.606 -1.620", "H 2.866 0.471 -0.708", "H 2.187 -0.348 1.848", "H 3.512 0.444 1.700", "H 0.484 3.029 -1.926", "H 0.968 2.770 -0.479"], "intermediate 2": ["F -0.625 1.490 3.178", "Si 0.720 0.608 3.163", "F 0.214 -0.913 3.023", "Si 1.573 -3.285 -0.180", "O 1.596 1.046 1.906", "C -1.911 -1.298 0.185", "N -1.856 -0.090 -0.701", "C -2.675 -0.337 -1.931", "C -2.401 1.097 0.034", "C -0.433 0.178 -1.091", "O 3.003 -0.321 0.352", "O 2.628 1.403 -1.784", "O 1.238 3.029 -0.025", "H 1.356 0.750 4.472", "H 0.596 -3.771 0.891", "H 0.611 -3.423 -1.361", "H 2.288 -4.624 -0.382", "H 2.181 0.424 1.289", "H -1.516 -2.155 -0.371", "H -2.955 -1.472 0.470", "H -1.298 -1.108 1.072", "H -2.257 -1.203 -2.458", "H -2.627 0.556 -2.566", "H -3.709 -0.536 -1.627", "H -2.343 1.971 -0.626", "H -3.443 0.890 0.306", "H -1.796 1.258 0.933", "H -0.411 1.056 -1.746", "H 0.145 0.367 -0.182", "H -0.041 -0.703 -1.611", "H 2.593 -1.227 0.162", "H 2.924 0.197 -0.487", "H 2.162 2.074 -1.229", "H 3.447 1.834 -2.071", "H 1.713 3.827 0.255", "H 1.309 2.412 0.737"], "saddle 3": ["F -2.268 -1.151 1.753", "Si -1.385 -0.732 3.042", "F -0.371 -1.983 3.215", "Si -2.852 1.804 -1.196", "O -0.767 2.403 1.218", "C 1.067 -0.924 0.014", "N 0.621 -1.213 -1.387", "C 1.437 -2.335 -1.954", "C -0.827 -1.601 -1.378", "C 0.803 0.014 -2.229", "O 2.147 0.859 2.716", "O -0.585 0.609 2.816", "O 1.830 2.464 0.509", "H -2.285 -0.769 4.199", "H -3.713 0.546 -1.145", "H -2.384 1.658 -2.640", "H -3.980 2.800 -1.456", "H 0.157 2.493 0.848", "H 2.125 -0.644 -0.008", "H 0.921 -1.826 0.620", "H 0.465 -0.098 0.405", "H 1.095 -2.532 -2.976", "H 2.491 -2.032 -1.954", "H 1.294 -3.221 -1.324", "H -1.405 -0.772 -0.955", "H -1.141 -1.800 -2.409", "H -0.942 -2.499 -0.760", "H 1.864 0.288 -2.219", "H 0.475 -0.214 -3.250", "H 0.194 0.820 -1.804", "H 2.542 -0.001 2.508", "H 1.179 0.680 2.813", "H -0.725 1.501 1.985", "H -1.406 2.187 0.427", "H 2.250 3.322 0.672", "H 2.080 1.900 1.285"]}, "run_times": ["search by a learned potential (OrbMol-v2) plus a model of solvation (36 atoms): 897 s on 32 vCPUs (AMD EPYC).", "convergence of saddles, with the descents to their ends, by B3LYP-D4 in C-PCM water, in PySCF, 6 runs (36 atoms): 826 to 1,683 s each on 16 vCPUs (AMD EPYC).", "relaxation of the lowest candidates by B3LYP-D4 in C-PCM water, in PySCF, 4 runs (36 atoms): 662 to 781 s each on 16 vCPUs (AMD EPYC, Intel Xeon).", "vibrations by B3LYP-D4 in C-PCM water, in PySCF, 8 runs (36 atoms): 869 to 1,970 s each on 32 vCPUs (AMD EPYC, Intel Xeon).", "def2-TZVPD single points in PySCF, in four functionals in SMD water, and in ωB97M-V also in C-PCM and a vacuum, 10 runs (36 atoms): 738 to 1,449 s each on 8 vCPUs (AMD EPYC, Intel Xeon).", "search by a learned potential (OrbMol-v2) plus a model of solvation, 4 runs (3 to 8 atoms): 10 to 119 s each on 4 vCPUs (AMD EPYC).", "relaxation of the lowest candidates by B3LYP-D4 in C-PCM water, in PySCF, 4 runs (3 to 8 atoms): 15 to 40 s each on 4 vCPUs (AMD EPYC).", "vibrations by B3LYP-D4 in C-PCM water, in PySCF, 4 runs (3 to 8 atoms): 7 to 63 s each on 4 vCPUs (AMD EPYC).", "search by a learned potential (OrbMol-v2) plus a model of solvation (28 atoms): 2,044 s on 16 vCPUs (AMD EPYC).", "relaxation of the lowest candidates by B3LYP-D4 in C-PCM water, in PySCF (28 atoms): 419 s on 8 vCPUs (AMD EPYC).", "vibrations by B3LYP-D4 in C-PCM water, in PySCF (28 atoms): 659 s on 16 vCPUs (AMD EPYC).", "def2-TZVPD single points in PySCF, in four functionals in SMD water, and in ωB97M-V also in C-PCM and a vacuum, 5 runs (3 to 28 atoms): 18 to 758 s each on 4 vCPUs (AMD EPYC)."]}